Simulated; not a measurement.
{"formula": "BePH3", "space_group": "C2", "property": "refractive index and optical absorption", "method": {"name": "r²SCAN+rVV10 by independent particles, moved to HSE06's gap, without excitons, local fields, phonons or spin–orbit coupling", "program": "dft", "known_error": "In our tests on 54 crystals with direct gaps over 1.2 eV, it missed the refractive index measured below the gap by 3% on average, while Abbe numbers were about a quarter too high, and absorption near the edge was often only half the measured."}, "notes": ["Local fields would lower the index and the absorption most for light polarised perpendicular to its layers. In our tests on four layered semiconductors, that index less the one within the layers was 0.2 to 0.6 too high, so a large birefringence may be half the real one, and a small one many times too small or of the wrong sign.", "Coordinates of k are in the reciprocal axes of the conventional cell.", "The remaining notes are on the crystal's structure and ground state.", "The gap in r²SCAN+rVV10 is typically 20 to 30% too narrow, by our tests."], "structure": {"cell": {"a": 8.772, "b": 6.863, "c": 4.462, "beta": 106.15}, "sites": [["Be", "4c", 0.1135, 0, 0.4931], ["P", "4c", 0.2393, 0.2733, 0.6142], ["H", "4c", 0.0384, 0.9885, 0.748], ["H", "4c", 0.1368, 0.3812, 0.7477], ["H", "4c", 0.1602, 0.7106, 0.0949]], "relaxed_in": "r²SCAN+rVV10", "starting_structure": "a calculated one from the Alexandria database"}, "values": {"refractive_index_at_long_wavelengths": 1.81, "electronic_permittivity": 3.28, "refractive_index_at_589_nm": 1.86, "refractive_index_at_589_nm_by_polarisation": {"perpendicular to the ab plane": 1.76, "along a": 1.89, "along b": 1.92}, "birefringence_at_long_wavelengths": 0.138, "birefringence_at_589_nm": 0.16, "abbe_number": 26, "onset_of_direct_absorption_at_1_per_μm_eV": 4.92, "onset_above_band_gap_eV": 0.81, "onset_of_direct_absorption_at_10_per_μm_eV": 5.13, "direct_absorption_at_589_nm_per_μm": 0, "efficiency_of_an_ideal_solar_cell_0.5_μm_thick_by_direct_absorption_percent": 0.0}, "ground_state": {"method": "r²SCAN+rVV10", "program": "dft", "energy_above_hull_meV_per_atom": 51, "magnetic_order": "none"}, "notes_on_the_results": {"notes": ["Every transition is moved up by 0.70 eV, which makes the least direct gap 4.75 eV, as in HSE06. The band gap in HSE06 is 4.12 eV, and without phonons nothing is absorbed between the two.", "The transition across r²SCAN+rVV10's least direct gap, at the zone-boundary point k = (1, 0, 0), is weak: its Kane energy 2|p|²/m is 0.02 eV, as a mean over polarisations. The first transition at that point whose mean Kane energy is 1 eV or more lies 0.87 eV higher.", "Some polarisation reaches 1 per μm at 4.91 eV, and at 5.20 eV all of them do, a spread of 0.29 eV. The first polarisation lies nearly perpendicular to the ac plane and the last perpendicular to the ab plane, 90° apart.", "Up to 12 eV, the mean ε₂, smoothed by 0.1 eV, has peaks of 4.6 at 6.5 eV and 5.1 at 8.4 eV.", "The onsets share the error of HSE06's gap. In our tests on crystals other than halides to which it gave 4 to 6 eV, HSE06 missed 14 measured band gaps by 0.4 eV on average, nearly always too narrow, and 28 edges of absorption by as much, either way.", "The remaining notes are on the crystal's structure and ground state.", "The crystal's relaxation began in space group P1 with 10 atoms in the primitive cell, and ended within 0.03 Å of the higher symmetry of space group C2."]}, "run_times": {"this_property": ["HSE06 single point with band energies (10 atoms, 45 k-points, bands at 6 k-points): 19 s on 16 vCPUs (Intel Xeon).", "r²SCAN+rVV10 single point with independent-particle optics (10 atoms, 140 k-points, 40 bands, k·p interpolation between the k-points): 34 s on 4 vCPUs (Intel Xeon).", "r²SCAN+rVV10 single point with independent-particle optics (10 atoms, 140 k-points, 1 k-point for the optics, 18 empty bands): 26 s on 4 vCPUs (Intel Xeon).", "Together these used 9.1 vCPU-minutes."]}}